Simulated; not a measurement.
{"formula": "Hf2SnC", "space_group": "P6_3/mmc", "property": "relaxed structure and ground state", "method": {"name": "optB86b-vdW", "program": "VASP 6.6.1", "in_general": "The crystal is relaxed with density functional theory in VASP, a plane-wave PAW code, using optB86b-vdW, a nonlocal van der Waals functional, with spin. DFT starts from a learned potential's guess (PET-MAD or PET-OMat) where that lies near the starting structure, and from the starting structure too where the guess goes far. A few collinear magnetic orders are tried wherever a moment survives, and the relaxation keeps the starting symmetry unless such an order lowers it. All this is at 0 K, for perfectly ordered crystals, without zero-point energy, spin–orbit coupling or a Hubbard U. VASP gives the energies, forces and stresses, and our own optimiser moves the atoms and the cell, with the stress corrected for the finite cutoff."}, "structure": {"cell": {"a": 3.328, "c": 14.358}, "sites": [["Hf", "4f", "1/3", "2/3", 0.5853], ["Sn", "2c", "1/3", "2/3", 0.25], ["C", "2a", 0, 0, 0]], "relaxed_in": "optB86b-vdW", "starting_structure": "a calculated one from the Materials Project", "before_relaxation": {"space_group": "P6_3/mmc", "cell": {"a": 3.327, "c": 14.416}, "sites": [["Hf", "4f", "1/3", "2/3", 0.5844], ["Sn", "2c", "1/3", "2/3", 0.25], ["C", "2a", 0, 0, 0]]}}, "values": {"volume_Å3_per_atom": 17.21, "density_g_per_cm3": 11.76, "formation_energy_eV_per_atom": -0.823, "band_gap_eV": 0.0, "magnetic_order": "none"}, "notes_on_the_results": {"notes": ["Relaxed Hf₂SnC: space group P6_3/mmc, 8 atoms in the primitive cell, 17.21 Å³ per atom, 11.76 g/cm³", "Neighbours: Hf has 3 C at 2.28 Å, 3 Sn at 3.05 Å and 9 Hf (3 at 3.11 and 6 at 3.33 Å). Sn has 6 Hf at 3.05 Å and 6 Sn at 3.33 Å [anticuboctahedron]. C has 6 Hf at 2.28 Å [CHf₆ octahedron, angles 86 to 94°].", "Formation energy: −0.823 eV per atom, from hcp Hf (space group P6_3/mmc), white Sn (space group I4_1/amd; optB86b-vdW puts this form 23 meV per atom lower than grey Sn) and graphite (space group P6_3/mmc).", "Magnetism: no moments. No lower state came from starting with parallel spins.", "Band gap (optB86b-vdW): none, so it is a metal. The density of states at the Fermi level, averaged over about 0.1 eV, is 0.37 per eV per atom."]}, "run_times": {"this_calculation": ["VASP, optB86b-vdW single point, 4 runs (8 atoms): from 40 s (300 k-points, light settings) to 68 s (432 k-points) on 16 vCPUs (AMD EPYC), summing to 3.6 min.", "The learned potential PET-OMat, finite-difference Hessian to precondition DFT's relaxation, 2 runs (8 atoms): 13 to 14 s each on 4 vCPUs (AMD EPYC).", "VASP, optB86b-vdW relaxation, 2 runs (8 atoms): 1.9 min (162 k-points, 3 steps) and 3.8 min (432 k-points, 4 steps) on 16 vCPUs (AMD EPYC).", "VASP, optB86b-vdW single point with band energies (8 atoms, 432 k-points, bands at 96 k-points): 2.9 min on 16 vCPUs (AMD EPYC).", "Together these used 3.3 vCPU-hours."]}}